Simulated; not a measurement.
{"material": "amorphous Ga₀.₆Zr₀.₄O₁.₇ on Si₃Ge", "family": "amorphous insulators on silicon, germanium and other cubic channels", "design": {"channel": "Si3Ge", "host": "Ga", "guest": "Zr", "share": 0.4, "nitrogen": 0}, "what": "one periodic stack of amorphous Ga₀.₆Zr₀.₄O₁.₇ and Si₃Ge(001), with two interfaces", "formula": "Ga28Zr19Ge24O96Si64", "method": "A stack is periodic, with two abrupt interfaces on Si₃Ge(001), and has no native oxide, interlayer, hydrogen or fixed charge. The insulator has just enough extra anions to take the electrons of the faces' cut bonds. The channel is an unstrained, ordered cell of eight atoms, and not a random alloy. The insulator was melted and quenched between the faces by the learned potential PET-MAD, with every mass set to 25 u, under restraints that keep the channel whole, its back bonds free of anions, the anions apart and the film unpolarised. Then r²SCAN relaxed it for up to about eight steps at one k-point, with the channel's inner planes held, and lined up the two sides by the potentials at their atoms. The insulator's edges are medians over 6 cells of the glass alone, which PET-MAD quenched and r²SCAN relaxed. They are from PBE0 with 1/ε∞ of exact exchange, in one snapshot of PET-MAD's zero-point and 300 K vibrations. The channel's edges are HSE06's at r²SCAN's lattice, with the valence edge raised as spin–orbit coupling raises r²SCAN's. The code is our DFT code, but for the channel's lattice and spin–orbit shift and the glass's ε∞, which are VASP's.", "check_against_measurements": {"summary": "This method failed its check, against internal photoemission from one group on 12 channels and photoemission from seven groups on silicon. Between channels, a change in the insulator's conduction edge over the channel's valence edge was 0.68 eV off (root mean square), where 0.5 was allowed and predicting no change gives 0.70. A change of insulator was 0.69 eV off for electrons, against 0.64, and 0.87 for holes, against 0.92. Without silica, both were about twice as far off as predicting no change. Against internal photoemission, the conduction edges of insulators other than silica lay 0.5 eV too low on silicon, on average, and 0.5 eV too high on germanium. Barriers for holes were 0.7 eV too high on average, and Al₂O₃'s and HfO₂'s on silicon 0.9 to 2.3 eV too high. Nine of the alloy channels weren't compared, SiGe among them. The channel's gap, which the barrier for electrons subtracts, is unchecked, as are the density, the permittivity and the bonds.", "properties": {}}, "caveats": ["The potential feels no long-range field, and it sets where the ions near the interface end up, and so the interface's dipole. Melting eight pairs again in r²SCAN moved their mean barriers by up to 0.7 eV, and the standard errors leave that out.", "A stack has a gap if r²SCAN gives it over 0.3 eV at its one k-point. The others are averaged in, and the mean is unsound if they are the majority.", "By our own rule, a cell is partly crystallised if its cations' strongest Bragg peak is over half a perfect crystal's. Glassy ones have 0.15 to 0.4 of it, and some lie between.", "The hybrid's gaps of these glasses can miss those of real films by about 2 eV either way. Silica's is 9.9 eV against a measured 8.9 (Afanas'ev and Stesmans, 2000)."], "this_stack": {"electron_barrier_ev": 0.337, "hole_barrier_ev": 4.036, "r2scan_gap_at_one_k_point_ev": 0.981}, "mean_of_all_stacks": {"electron_barrier_ev": 0.639, "hole_barrier_ev": 3.735, "percent_with_a_gap": 90.0}, "partly_crystallised": false, "strongest_bragg_peak_of_the_cations": 0.268, "mean_atom_of_the_channel_faces": {"bonds_to_insulator_anions": 2.0, "bonds_to_insulator_cations": 0.0, "bonds_along_the_face": 0.0, "share_with_under_four_bonds": 0.0}, "largest_force_left_ev_angstrom": 0.138, "quench_ps": 14.7, "structure_from_learned_potential": {"lattice_angstrom": [[10.99, 0.0, 0.0], [0.0, 10.99, 0.0], [0.0, 0.0, 31.499]], "sites_fractional": [["Si", 0.0285, 0.0255, 0.4359], ["Si", 0.2365, 0.2242, 0.4348], ["Si", 0.9805, 0.4696, 0.4356], ["Si", 0.2769, 0.7625, 0.4421], ["Si", 0.486, 0.9734, 0.4367], ["Si", 0.7802, 0.2618, 0.4336], ["Si", 0.5264, 0.522, 0.4425], ["Si", 0.7391, 0.7232, 0.4431], ["Ge", 0.1274, 0.3682, 0.3927], ["Si", 0.3788, 0.1172, 0.3933], ["Ge", 0.132, 0.8701, 0.3967], ["Si", 0.3847, 0.6262, 0.3967], ["Ge", 0.6244, 0.3723, 0.3967], ["Si", 0.8875, 0.1257, 0.3905], ["Ge", 0.6329, 0.8652, 0.3963], ["Si", 0.878, 0.6226, 0.3956], ["Si", 0.0031, 0.2509, 0.3468], ["Ge", 0.2506, 0.9971, 0.3487], ["Si", 0.0009, 0.7491, 0.3515], ["Ge", 0.2543, 0.5033, 0.3512], ["Si", 0.5003, 0.2489, 0.3508], ["Ge", 0.7522, 0.0, 0.3503], ["Si", 0.5011, 0.7495, 0.35], ["Ge", 0.7494, 0.5008, 0.3501], ["Si", 0.1236, 0.1264, 0.3053], ["Si", 0.3764, 0.3736, 0.3053], ["Si", 0.1236, 0.6264, 0.3053], ["Si", 0.3764, 0.8736, 0.3053], ["Si", 0.6236, 0.1264, 0.3053], ["Si", 0.8764, 0.3736, 0.3053], ["Si", 0.6236, 0.6264, 0.3053], ["Si", 0.8764, 0.8736, 0.3053], ["Si", 0.9986, 0.0014, 0.2626], ["Si", 0.2514, 0.2486, 0.2626], ["Si", 0.9986, 0.5014, 0.2626], ["Si", 0.2514, 0.7486, 0.2626], ["Si", 0.4986, 0.0014, 0.2626], ["Si", 0.7514, 0.2486, 0.2626], ["Si", 0.4986, 0.5014, 0.2626], ["Si", 0.7514, 0.7486, 0.2626], ["Ge", 0.1236, 0.3736, 0.219], ["Si", 0.3764, 0.1264, 0.219], ["Ge", 0.1236, 0.8736, 0.219], ["Si", 0.3764, 0.6264, 0.219], ["Ge", 0.6236, 0.3736, 0.219], ["Si", 0.8764, 0.1264, 0.219], ["Ge", 0.6236, 0.8736, 0.219], ["Si", 0.8764, 0.6264, 0.219], ["Si", 0.9986, 0.2486, 0.1744], ["Ge", 0.2514, 0.0014, 0.1744], ["Si", 0.9986, 0.7486, 0.1744], ["Ge", 0.2514, 0.5014, 0.1744], ["Si", 0.4986, 0.2486, 0.1744], ["Ge", 0.7514, 0.0014, 0.1744], ["Si", 0.4986, 0.7486, 0.1744], ["Ge", 0.7514, 0.5014, 0.1744], ["Si", 0.1236, 0.1264, 0.1308], ["Si", 0.3764, 0.3736, 0.1308], ["Si", 0.1236, 0.6264, 0.1308], ["Si", 0.3764, 0.8736, 0.1308], ["Si", 0.6236, 0.1264, 0.1308], ["Si", 0.8764, 0.3736, 0.1308], ["Si", 0.6236, 0.6264, 0.1308], ["Si", 0.8764, 0.8736, 0.1308], ["Si", 0.9901, 0.0088, 0.0885], ["Si", 0.2528, 0.2468, 0.0851], ["Si", 0.9979, 0.4979, 0.09], ["Si", 0.2507, 0.7536, 0.0883], ["Si", 0.4946, 0.0019, 0.0861], ["Si", 0.7439, 0.2579, 0.0859], ["Si", 0.4944, 0.5037, 0.0849], ["Si", 0.7464, 0.7553, 0.0895], ["Ge", 0.1212, 0.3781, 0.0445], ["Si", 0.3677, 0.1127, 0.0379], ["Ge", 0.1059, 0.8672, 0.0487], ["Si", 0.3795, 0.6454, 0.0415], ["Ge", 0.6075, 0.3687, 0.0374], ["Si", 0.8773, 0.1427, 0.0431], ["Ge", 0.6213, 0.8743, 0.043], ["Si", 0.8654, 0.6204, 0.0512], ["Si", 0.0197, 0.2447, 0.9969], ["Ge", 0.1917, 0.9983, 0.9943], ["Si", 0.002, 0.7183, 0.0079], ["Ge", 0.2273, 0.5325, 0.0034], ["Si", 0.5072, 0.2106, 0.9911], ["Ge", 0.7398, 0.0209, 0.0018], ["Si", 0.5157, 0.7524, 0.9918], ["Ge", 0.7227, 0.534, 0.0012], ["O", 0.4204, 0.1054, 0.6947], ["Ga", 0.2451, 0.1398, 0.6581], ["Zr", 0.0122, 0.9425, 0.6234], ["Ga", 0.8622, 0.5093, 0.7783], ["O", 0.179, 0.0194, 0.8077], ["O", 0.7411, 0.1895, 0.8255], ["O", 0.9945, 0.5188, 0.8128], ["O", 0.3177, 0.654, 0.7114], ["Ga", 0.1229, 0.6097, 0.5151], ["Ga", 0.0808, 0.5322, 0.6646], ["O", 0.0412, 0.5162, 0.4781], ["O", 0.6003, 0.6288, 0.7303], ["O", 0.0593, 0.2287, 0.7789], ["O", 0.8478, 0.5898, 0.7265], ["O", 0.1089, 0.6359, 0.9867], ["Ga", 0.4146, 0.9615, 0.7301], ["O", 0.0485, 0.3671, 0.6716], ["O", 0.7901, 0.7828, 0.4868], ["O", 0.1418, 0.4416, 0.7516], ["O", 0.2797, 0.2919, 0.6382], ["O", 0.7194, 0.5771, 0.7972], ["O", 0.6169, 0.1141, 0.9796], ["O", 0.7404, 0.5051, 0.5903], ["O", 0.2463, 0.9359, 0.7264], ["Zr", 0.8776, 0.635, 0.5918], ["O", 0.8028, 0.3676, 0.6664], ["Ga", 0.2906, 0.4881, 0.9001], ["O", 0.6954, 0.1294, 0.7101], ["O", 0.1192, 0.9404, 0.947], ["Ga", 0.8416, 0.0137, 0.7093], ["O", 0.3874, 0.5323, 0.7867], ["O", 0.281, 0.2892, 0.7977], ["Ga", 0.8994, 0.3078, 0.9032], ["O", 0.0097, 0.9084, 0.7023], ["Zr", 0.203, 0.793, 0.6885], ["O", 0.9271, 0.1781, 0.7076], ["Ga", 0.5758, 0.6022, 0.865], ["O", 0.5321, 0.7006, 0.8157], ["O", 0.5528, 0.2972, 0.6462], ["O", 0.092, 0.8547, 0.8679], ["O", 0.1899, 0.7315, 0.7989], ["O", 0.6802, 0.9365, 0.8008], ["O", 0.4125, 0.5943, 0.8824], ["O", 0.7372, 0.1832, 0.4734], ["O", 0.1284, 0.1297, 0.4489], ["O", 0.7534, 0.2164, 0.9077], ["Ga", 0.7737, 0.282, 0.7195], ["Zr", 0.9031, 0.8755, 0.5262], ["O", 0.4544, 0.421, 0.5842], ["O", 0.9707, 0.9668, 0.4781], ["O", 0.9796, 0.2991, 0.9521], ["Zr", 0.9704, 0.8696, 0.9194], ["O", 0.3591, 0.8433, 0.8603], ["O", 0.6114, 0.6439, 0.9813], ["O", 0.0195, 0.541, 0.6093], ["O", 0.7844, 0.8525, 0.7228], ["Ga", 0.6442, 0.1181, 0.5135], ["O", 0.2674, 0.0095, 0.5164], ["Ga", 0.7281, 0.0369, 0.6011], ["O", 0.5626, 0.248, 0.5395], ["O", 0.393, 0.8303, 0.6628], ["O", 0.2644, 0.3308, 0.8793], ["O", 0.4375, 0.0588, 0.7784], ["Ga", 0.3788, 0.2151, 0.8963], ["Zr", 0.7116, 0.5336, 0.6806], ["O", 0.8743, 0.8341, 0.5912], ["Zr", 0.6339, 0.349, 0.589], ["Ga", 0.2265, 0.9519, 0.8581], ["Ga", 0.4028, 0.9263, 0.5185], ["Ga", 0.8452, 0.9311, 0.817], ["Ga", 0.0768, 0.3001, 0.7247], ["O", 0.9476, 0.6869, 0.892], ["O", 0.1422, 0.8207, 0.6316], ["O", 0.9212, 0.7805, 0.9716], ["Ga", 0.9057, 0.7426, 0.7038], ["O", 0.7432, 0.0061, 0.5441], ["O", 0.7535, 0.2089, 0.601], ["O", 0.6569, 0.4075, 0.7254], ["O", 0.1266, 0.146, 0.9907], ["O", 0.8294, 0.67, 0.6532], ["O", 0.6342, 0.6213, 0.4542], ["Ga", 0.2872, 0.5114, 0.7405], ["O", 0.8473, 0.0324, 0.6447], ["O", 0.5796, 0.0187, 0.6294], ["O", 0.3891, 0.864, 0.4577], ["O", 0.888, 0.7734, 0.8028], ["O", 0.2393, 0.2481, 0.5578], ["O", 0.4417, 0.2553, 0.9485], ["Ga", 0.5702, 0.1431, 0.6698], ["Ga", 0.4519, 0.9208, 0.9029], ["Ga", 0.7351, 0.0491, 0.9043], ["O", 0.8626, 0.9714, 0.8733], ["O", 0.4676, 0.4754, 0.4868], ["O", 0.1924, 0.5506, 0.8546], ["Ga", 0.9025, 0.2136, 0.8055], ["O", 0.875, 0.3696, 0.4479], ["O", 0.5906, 0.9927, 0.8803], ["Zr", 0.5675, 0.4713, 0.7783], ["O", 0.9141, 0.0432, 0.7793], ["O", 0.2196, 0.4867, 0.5433], ["O", 0.239, 0.5172, 0.6418], ["O", 0.5405, 0.276, 0.7799], ["Zr", 0.5802, 0.0979, 0.8178], ["O", 0.3294, 0.0502, 0.8943], ["O", 0.9909, 0.7001, 0.5385], ["O", 0.4698, 0.8653, 0.5651], ["O", 0.2832, 0.479, 0.9556], ["O", 0.0466, 0.9983, 0.5643], ["O", 0.2012, 0.1751, 0.717], ["O", 0.2271, 0.7113, 0.4866], ["O", 0.5274, 0.0175, 0.4859], ["O", 0.8074, 0.4291, 0.8772], ["Zr", 0.6706, 0.758, 0.774], ["Zr", 0.9183, 0.2335, 0.6389], ["Zr", 0.139, 0.3725, 0.8243], ["O", 0.8508, 0.3418, 0.7684], ["Zr", 0.4033, 0.4318, 0.6484], ["O", 0.0003, 0.2979, 0.5889], ["Ga", 0.8164, 0.5833, 0.9062], ["O", 0.2979, 0.038, 0.6131], ["O", 0.5211, 0.2151, 0.8638], ["O", 0.8085, 0.9824, 0.9513], ["Ga", 0.4296, 0.9288, 0.6159], ["Zr", 0.1009, 0.0428, 0.7552], ["O", 0.4642, 0.8329, 0.9522], ["O", 0.9939, 0.2728, 0.854], ["O", 0.5171, 0.8348, 0.7358], ["O", 0.3077, 0.284, 0.4741], ["Ga", 0.4775, 0.7062, 0.6957], ["Ga", 0.6701, 0.3152, 0.8666], ["O", 0.0788, 0.1111, 0.6424], ["Zr", 0.0372, 0.6924, 0.8335], ["Zr", 0.3826, 0.2323, 0.753], ["Ga", 0.202, 0.0807, 0.5616], ["O", 0.389, 0.3918, 0.7148], ["O", 0.533, 0.5742, 0.6577], ["O", 0.5794, 0.443, 0.8439], ["O", 0.6894, 0.6796, 0.8928], ["Zr", 0.1565, 0.3806, 0.5949], ["O", 0.815, 0.5064, 0.9574], ["Zr", 0.3697, 0.3675, 0.5256], ["Zr", 0.3405, 0.6771, 0.8278], ["O", 0.0638, 0.6664, 0.6981]]}, "structure_after_r2scan": {"lattice_angstrom": [[10.99, 0.0, 0.0], [0.0, 10.99, 0.0], [0.0, 0.0, 31.499]], "sites_fractional": [["Si", 0.0273, 0.027, 0.4353], ["Si", 0.233, 0.2249, 0.4336], ["Si", 0.9769, 0.4702, 0.4352], ["Si", 0.2747, 0.7628, 0.4404], ["Si", 0.483, 0.9744, 0.4354], ["Si", 0.7794, 0.2625, 0.4325], ["Si", 0.5257, 0.5238, 0.4404], ["Si", 0.7361, 0.7241, 0.4412], ["Ge", 0.125, 0.3704, 0.3926], ["Si", 0.3769, 0.119, 0.3933], ["Ge", 0.1292, 0.871, 0.3967], ["Si", 0.383, 0.6269, 0.396], ["Ge", 0.6224, 0.3714, 0.3965], ["Si", 0.8863, 0.1264, 0.3904], ["Ge", 0.6319, 0.8682, 0.3959], ["Si", 0.8775, 0.6239, 0.3957], ["Si", 0.003, 0.2507, 0.3465], ["Ge", 0.2502, 0.997, 0.3485], ["Si", 0.9998, 0.7486, 0.3509], ["Ge", 0.2537, 0.5032, 0.3503], ["Si", 0.4994, 0.2486, 0.3501], ["Ge", 0.7526, 0.001, 0.3496], ["Si", 0.5007, 0.7501, 0.3495], ["Ge", 0.7492, 0.5009, 0.3499], ["Si", 0.1236, 0.1264, 0.3053], ["Si", 0.3764, 0.3736, 0.3053], ["Si", 0.1236, 0.6264, 0.3053], ["Si", 0.3764, 0.8736, 0.3053], ["Si", 0.6236, 0.1264, 0.3053], ["Si", 0.8764, 0.3736, 0.3053], ["Si", 0.6236, 0.6264, 0.3053], ["Si", 0.8764, 0.8736, 0.3053], ["Si", 0.9986, 0.0014, 0.2626], ["Si", 0.2514, 0.2486, 0.2626], ["Si", 0.9986, 0.5014, 0.2626], ["Si", 0.2514, 0.7486, 0.2626], ["Si", 0.4986, 0.0014, 0.2626], ["Si", 0.7514, 0.2486, 0.2626], ["Si", 0.4986, 0.5014, 0.2626], ["Si", 0.7514, 0.7486, 0.2626], ["Ge", 0.1236, 0.3736, 0.219], ["Si", 0.3764, 0.1264, 0.219], ["Ge", 0.1236, 0.8736, 0.219], ["Si", 0.3764, 0.6264, 0.219], ["Ge", 0.6236, 0.3736, 0.219], ["Si", 0.8764, 0.1264, 0.219], ["Ge", 0.6236, 0.8736, 0.219], ["Si", 0.8764, 0.6264, 0.219], ["Si", 0.9986, 0.2486, 0.1744], ["Ge", 0.2514, 0.0014, 0.1744], ["Si", 0.9986, 0.7486, 0.1744], ["Ge", 0.2514, 0.5014, 0.1744], ["Si", 0.4986, 0.2486, 0.1744], ["Ge", 0.7514, 0.0014, 0.1744], ["Si", 0.4986, 0.7486, 0.1744], ["Ge", 0.7514, 0.5014, 0.1744], ["Si", 0.1236, 0.1264, 0.1308], ["Si", 0.3764, 0.3736, 0.1308], ["Si", 0.1236, 0.6264, 0.1308], ["Si", 0.3764, 0.8736, 0.1308], ["Si", 0.6236, 0.1264, 0.1308], ["Si", 0.8764, 0.3736, 0.1308], ["Si", 0.6236, 0.6264, 0.1308], ["Si", 0.8764, 0.8736, 0.1308], ["Si", 0.9917, 0.0072, 0.0887], ["Si", 0.253, 0.2458, 0.0853], ["Si", 0.9983, 0.4972, 0.09], ["Si", 0.2512, 0.7533, 0.0883], ["Si", 0.4959, 0.0004, 0.0862], ["Si", 0.7443, 0.258, 0.0861], ["Si", 0.495, 0.5031, 0.0846], ["Si", 0.7477, 0.754, 0.0898], ["Ge", 0.1226, 0.3775, 0.0444], ["Si", 0.3686, 0.1113, 0.0379], ["Ge", 0.106, 0.8659, 0.0484], ["Si", 0.3796, 0.6446, 0.0413], ["Ge", 0.6083, 0.3675, 0.0367], ["Si", 0.8789, 0.1429, 0.0439], ["Ge", 0.6238, 0.8729, 0.0428], ["Si", 0.8656, 0.6196, 0.0513], ["Si", 0.0199, 0.2439, 0.998], ["Ge", 0.1931, 0.9996, 0.9958], ["Si", 0.0027, 0.716, 0.0084], ["Ge", 0.2287, 0.532, 0.0041], ["Si", 0.5092, 0.2084, 0.9921], ["Ge", 0.7414, 0.0223, 0.0039], ["Si", 0.5172, 0.75, 0.9928], ["Ge", 0.7233, 0.5335, 0.002], ["O", 0.4116, 0.1088, 0.6933], ["Ga", 0.242, 0.1424, 0.6587], ["Zr", 0.0132, 0.941, 0.6229], ["Ga", 0.8643, 0.513, 0.7772], ["O", 0.1862, 0.0271, 0.8079], ["O", 0.7391, 0.1938, 0.8246], ["O", 0.9936, 0.5218, 0.813], ["O", 0.3186, 0.6588, 0.7096], ["Ga", 0.1195, 0.612, 0.5132], ["Ga", 0.0769, 0.5308, 0.6635], ["O", 0.0362, 0.5136, 0.4788], ["O", 0.6028, 0.636, 0.7287], ["O", 0.058, 0.2387, 0.7781], ["O", 0.8498, 0.5925, 0.7251], ["O", 0.1089, 0.6332, 0.987], ["Ga", 0.4101, 0.964, 0.729], ["O", 0.0416, 0.3688, 0.6763], ["O", 0.7863, 0.7843, 0.4857], ["O", 0.1494, 0.4551, 0.7549], ["O", 0.2744, 0.2946, 0.6378], ["O", 0.7218, 0.5841, 0.7956], ["O", 0.6186, 0.1117, 0.9788], ["O", 0.7364, 0.5074, 0.5942], ["O", 0.2415, 0.9407, 0.726], ["Zr", 0.8752, 0.638, 0.5911], ["O", 0.8018, 0.3674, 0.668], ["Ga", 0.2931, 0.4899, 0.9007], ["O", 0.6765, 0.1334, 0.7083], ["O", 0.1251, 0.9395, 0.9467], ["Ga", 0.813, 0.017, 0.7036], ["O", 0.395, 0.54, 0.7857], ["O", 0.2818, 0.2943, 0.7971], ["Ga", 0.8998, 0.3082, 0.9046], ["O", 0.0119, 0.8926, 0.6985], ["Zr", 0.1977, 0.7961, 0.6879], ["O", 0.9059, 0.1637, 0.7095], ["Ga", 0.5798, 0.6061, 0.8656], ["O", 0.5358, 0.7068, 0.8167], ["O", 0.5473, 0.3034, 0.6448], ["O", 0.0917, 0.8589, 0.8668], ["O", 0.1933, 0.731, 0.7992], ["O", 0.6848, 0.9405, 0.8013], ["O", 0.416, 0.5941, 0.8822], ["O", 0.7385, 0.1836, 0.4729], ["O", 0.1252, 0.132, 0.4493], ["O", 0.7549, 0.2156, 0.9072], ["Ga", 0.7679, 0.2816, 0.7206], ["Zr", 0.8968, 0.8763, 0.5242], ["O", 0.4518, 0.4246, 0.5833], ["O", 0.9709, 0.9676, 0.4783], ["O", 0.9805, 0.3009, 0.9531], ["Zr", 0.9733, 0.872, 0.921], ["O", 0.3584, 0.8442, 0.8613], ["O", 0.6103, 0.6401, 0.9806], ["O", 0.0139, 0.5389, 0.6089], ["O", 0.7806, 0.8583, 0.7216], ["Ga", 0.6416, 0.1188, 0.5114], ["O", 0.268, 0.014, 0.5156], ["Ga", 0.7233, 0.0422, 0.5995], ["O", 0.5627, 0.2474, 0.5391], ["O", 0.394, 0.8394, 0.6634], ["O", 0.2669, 0.3321, 0.8794], ["O", 0.4424, 0.0625, 0.777], ["Ga", 0.3811, 0.2163, 0.8974], ["Zr", 0.7121, 0.5357, 0.6793], ["O", 0.876, 0.8353, 0.5903], ["Zr", 0.6301, 0.3515, 0.5875], ["Ga", 0.2271, 0.9554, 0.8587], ["Ga", 0.3997, 0.9246, 0.5168], ["Ga", 0.8486, 0.9328, 0.8196], ["Ga", 0.0956, 0.3165, 0.7276], ["O", 0.9532, 0.6874, 0.8921], ["O", 0.1476, 0.823, 0.6298], ["O", 0.9233, 0.7784, 0.9713], ["Ga", 0.9072, 0.7463, 0.703], ["O", 0.7401, 0.0079, 0.5432], ["O", 0.7507, 0.2127, 0.6023], ["O", 0.6552, 0.4125, 0.7247], ["O", 0.1252, 0.145, 0.9895], ["O", 0.8286, 0.6755, 0.6528], ["O", 0.6323, 0.6224, 0.4538], ["Ga", 0.2939, 0.5197, 0.7403], ["O", 0.8411, 0.0294, 0.6428], ["O", 0.5723, 0.0249, 0.6266], ["O", 0.3862, 0.8652, 0.4568], ["O", 0.8918, 0.7775, 0.8025], ["O", 0.2369, 0.251, 0.5567], ["O", 0.4447, 0.2552, 0.9491], ["Ga", 0.5578, 0.1485, 0.6667], ["Ga", 0.4525, 0.921, 0.904], ["Ga", 0.7333, 0.0484, 0.9075], ["O", 0.8602, 0.9704, 0.8758], ["O", 0.4678, 0.4757, 0.4852], ["O", 0.1954, 0.5517, 0.8549], ["Ga", 0.9031, 0.2185, 0.8065], ["O", 0.8706, 0.3718, 0.448], ["O", 0.5904, 0.9945, 0.8809], ["Zr", 0.5716, 0.4756, 0.7784], ["O", 0.9271, 0.049, 0.7874], ["O", 0.2171, 0.4898, 0.542], ["O", 0.2339, 0.5178, 0.6397], ["O", 0.5405, 0.2833, 0.7795], ["Zr", 0.5814, 0.0983, 0.8189], ["O", 0.3323, 0.0518, 0.8943], ["O", 0.9876, 0.6999, 0.5382], ["O", 0.4609, 0.8637, 0.5644], ["O", 0.2832, 0.477, 0.9558], ["O", 0.0474, 0.0055, 0.5657], ["O", 0.2013, 0.1818, 0.7183], ["O", 0.2252, 0.7139, 0.4857], ["O", 0.5245, 0.018, 0.485], ["O", 0.8095, 0.4295, 0.8781], ["Zr", 0.6696, 0.7638, 0.7737], ["Zr", 0.9158, 0.2327, 0.6415], ["Zr", 0.1417, 0.3763, 0.8261], ["O", 0.8454, 0.3451, 0.7692], ["Zr", 0.3999, 0.4374, 0.6469], ["O", 0.9998, 0.2964, 0.5922], ["Ga", 0.8217, 0.5852, 0.9073], ["O", 0.2941, 0.0432, 0.6127], ["O", 0.5216, 0.2188, 0.8637], ["O", 0.8114, 0.9824, 0.9534], ["Ga", 0.4231, 0.9316, 0.6146], ["Zr", 0.0996, 0.0506, 0.757], ["O", 0.4674, 0.8307, 0.9524], ["O", 0.9957, 0.2763, 0.8545], ["O", 0.5148, 0.839, 0.7363], ["O", 0.3004, 0.2895, 0.4732], ["Ga", 0.4778, 0.7118, 0.6949], ["Ga", 0.6723, 0.3166, 0.8666], ["O", 0.0741, 0.1088, 0.6466], ["Zr", 0.0382, 0.6952, 0.8338], ["Zr", 0.3849, 0.2359, 0.753], ["Ga", 0.201, 0.0844, 0.5604], ["O", 0.3845, 0.3944, 0.7136], ["O", 0.5303, 0.5774, 0.6574], ["O", 0.5854, 0.4472, 0.8435], ["O", 0.6971, 0.6822, 0.8918], ["Zr", 0.1551, 0.3823, 0.5926], ["O", 0.8155, 0.5059, 0.9576], ["Zr", 0.3669, 0.3729, 0.5231], ["Zr", 0.3436, 0.6799, 0.8286], ["O", 0.0665, 0.6629, 0.697]]}, "definitions": "The barrier for holes is the channel's valence edge less the insulator's, and that for electrons is the insulator's conduction edge less the channel's. By our own rule, the glass's valence edge passes over one filled level for every 20 anions, which in oxides usually puts it 0.2 to 0.7 eV under the highest, and with nitrogen can put it further. Its conduction edge passes over up to as many empty levels that are spread over fewer than ten atoms.", "run_times": ["r²SCAN and HSE06 on the channel's crystal in our DFT code (8 atoms): 120 s on 16 vCPUs (Intel Xeon).", "melt, quench and vibrations of the glass with PET-MAD, 6 runs (108 atoms): 845 to 2,530 s each on 4 vCPUs (AMD EPYC, Intel Xeon).", "r²SCAN relaxation of the glass in our DFT code, 6 runs (108 atoms): 100 to 278 s each on 16 vCPUs (AMD EPYC, Intel Xeon).", "levels of the glass in our DFT code, once with HSE06 and twice with dielectric-dependent PBE0, 6 runs (108 atoms): 224 to 487 s each on 16 vCPUs (AMD EPYC, Intel Xeon).", "melt and quench of the insulator on the channel with PET-MAD, 10 runs (231 atoms): 734 to 1,105 s each on 16 vCPUs (AMD EPYC, Intel Xeon).", "r²SCAN relaxation of the stack in our DFT code, 10 runs (231 atoms): 172 to 431 s each on 16 vCPUs (Intel Xeon)."]}